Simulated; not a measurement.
{"formula": "KU2(PO4)3", "space_group": "R-3c", "property": "orbital make-up of the electronic states", "method": {"name": "r²SCAN+U (U = 1 eV on uranium), with Löwdin's projections of the states", "program": "dft", "known_error": "We haven't tested it with a U on an f shell, and without a U another choice of orbitals often changes a share by 10 to 60% of itself, and typically moves a centre by 0.1 eV, or by 0.3 for an early metal's d and 0.7 for a metal's p."}, "notes": ["The DFT code projects the states on free atoms' orbitals, made orthogonal by Löwdin's method, and our own script averages over energy, so counts and shares are approximate.", "A shell's centre is the mean energy of the middle 80% of its filled states, over all its element's atoms, and its marks are the means around their 10% and 90% points. Its count includes its share of the bonds, so a formally empty shell has one too.", "What a shell has below the lowest energy that is counted, as in the 2s bands of N, O and F, is left out, so its count can be short.", "Energies are from the valence-band top, and states are counted down to −12 eV, or −17 for K 3p. A shell may have gaps between its marks, so its centre is a mean and needn't be a level. Weight in a distant band can pull a mark far out, and the centre too.", "The U lowers the filled states of the shell that it acts on and raises the empty ones, so these figures depend on its size.", "In reality the 5f states of U are much changed by spin–orbit coupling and by correlation, which are left out, so their figures are only a rough guide.", "The shares of the highest filled and the lowest empty state are means over any states that are degenerate with them. Those within 0.3 eV can differ, since a flatter band nearby can outweigh that state.", "The rest of the states lies in shells that aren't named, such as most elements' outer s, or in no orbital, as between the atoms. Most metals' empty p shells aren't projected on, so their neighbours' counts and shares take in part of that weight.", "The d shell of U is wide enough to take in part of the neighbours' states, so its weight in the filled states can be too high.", "The remaining notes are on the crystal's structure and ground state.", "The ground state's moments on uranium are the spins alone, without the orbital moments that spin–orbit coupling brings. The real moments on uranium, and their order, may be quite different, or they may vanish.", "In our tests on UO₂, CeO₂ and CeF₃, the gap in r²SCAN+U was about 1 to 3 eV too narrow (against the measured gaps in Chen and Kaltsoyannis, J. Phys. Chem. C 126, 11426, 2022; Lukens et al., Chemical Science, 2023; and Itoh et al., Journal of Luminescence, 2009).", "With spin–orbit coupling a gap in r²SCAN+U is usually too narrow, so it needn't be nearer the real one than the gap without.", "r²SCAN+U can choose the wrong magnetic order, or give one to a crystal that really has none."], "caution": "The crystal's structure or ground state is in some doubt; see the notes after the results.", "values": {"filled_shells": {"K 3p": {"electrons_per_atom": 6.0, "centre_eV": -13.29, "lower_mark_eV": -13.3, "upper_mark_eV": -13.3}, "U 6d": {"electrons_per_atom": 1.4, "centre_eV": -5.64, "lower_mark_eV": -9.0, "upper_mark_eV": -3.0}, "U 5f": {"electrons_per_atom": 2.7, "centre_eV": -1.08, "lower_mark_eV": -5.1, "upper_mark_eV": 0.0}, "P 3p": {"electrons_per_atom": 1.0, "centre_eV": -6.79, "lower_mark_eV": -7.6, "upper_mark_eV": -4.8}, "O 2p": {"electrons_per_atom": 4.9, "centre_eV": -4.48, "lower_mark_eV": -7.7, "upper_mark_eV": -2.5}}, "shares_within_0.3_eV_of_the_valence_band_top_percent": {"U 5f": 91, "O 2p": 8, "the rest": 1}, "shares_within_0.3_eV_of_the_conduction_band_bottom_percent": {"U 5f": 90, "O 2p": 5, "P 3p": 1, "the rest": 4}, "shares_of_the_highest_filled_state_percent": {"U 5f": 86, "O 2p": 12, "the rest": 1}, "shares_of_the_lowest_empty_state_percent": {"U 5f": 91, "O 2p": 3, "P 3p": 1, "the rest": 5}, "other_spins_edge_below_the_valence_band_top_eV": 2.09, "other_spins_edge_above_the_conduction_band_bottom_eV": 0.83, "top_and_bottom_have_opposite_spins": false}, "structure": {"cell": {"a": 9.205, "c": 24.94}, "sites": [["K", "6b", 0, 0, 0], ["U", "12c", 0, 0, 0.1497], ["P", "18e", 0.2946, 0, 0.25], ["O", "36f", 0.0203, 0.1982, 0.9086], ["O", "36f", 0.0278, 0.2137, 0.2001]], "relaxed_in": "r²SCAN+U (U = 1 eV on uranium)", "starting_structure": "a calculated one from the Materials Project"}, "ground_state": {"method": "r²SCAN+U", "program": "dft", "energy_above_hull_meV_per_atom": 0, "magnetic_order": "ferromagnetic", "kind_of_order_is_decided_in_this_method": false}, "notes_on_the_results": {"notes": ["The highest energy at which K 3p holds most of the states is −13.25 eV, and the next band begins 3.20 eV above that.", "The remaining notes are on the crystal's structure and ground state.", "The magnetic order is undecided, since the lowest states are too close to rank with confidence.", "The gap depends on the order: in r²SCAN+U and on the same k-points, another state, with opposed spins and no net moment, has a gap that is 0.09 eV wider.", "An order of the f orbitals strains the crystal by up to 0.6% and shifts atoms by up to 0.05 Å, which is averaged out in the structure that is given.", "The electrons with a U may settle in several states, and this is the lowest that a search found in this cell."]}, "run_times": {"this_property": ["r²SCAN+U single point with density of states (36 atoms, 48 k-points, 448-point k-mesh for the density of states, spin-polarised): 4.3 min on 16 vCPUs (AMD EPYC)."]}}